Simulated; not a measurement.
{"formula": "YAlGe2", "space_group": "I4/mmm", "property": "relaxed structure and formation energy", "method": {"name": "r²SCAN", "program": "dft", "known_error": "On alloys and other crystals with few anions or none in our tests, it missed measured formation enthalpies by 0.05 eV per atom and volumes by 1.5% on average. Its competing phases and elements may have used any of our builds. Put on one zero, their energies agreed within 0.13 meV per atom in nine of ten, but about one magnetic run in fifty ended in another state."}, "notes": ["A learned potential took the relaxation's first steps, and DFT finished it. No distortion of lower symmetry was looked for, except any that an order of spins or orbitals brings, so the crystal may be unstable against one.", "The hull is built from a list of measured and predicted phases of these elements, in the same method. Most of those were relaxed by a learned potential and then loosely by DFT, which in a few left the potential's cell as it was.", "In our tests the cohesive energies of 22 transition metals missed by 0.4 eV per atom on average, and a compound carries its elements' errors in proportion.", "The states at the Fermi level are averaged over about 0.1 eV.", "A label such as Ge1 counts that element's sites, in the structure's order.", "The formation energy is relative to hcp Y (ferromagnetic in r²SCAN, unlike the real metal; the moments lower that metal by about 40 meV per Y atom), fcc Al and diamond Ge.", "Our list of phases has no other structure of this formula, so none was compared."], "structure": {"cell": {"a": 3.993, "c": 20.287}, "sites": [["Y", "4e", 0, 0, 0.1086], ["Al", "4d", 0, 0.5, 0.25], ["Ge", "4c", 0, 0.5, 0], ["Ge", "4e", 0, 0, 0.3322]], "relaxed_in": "r²SCAN", "before_relaxation": {"source": "a calculated one from the Alexandria database", "space_group": "I4/mmm", "cell": {"a": 4.07, "c": 19.484}, "sites": [["Y", "4e", 0, 0, 0.113], ["Al", "4d", 0, 0.5, 0.25], ["Ge", "4c", 0, 0.5, 0], ["Ge", "4e", 0, 0, 0.3397]]}}, "values": {"formation_energy_eV_per_atom": -0.491, "energy_above_hull_meV_per_atom": 71, "cohesive_energy_eV_per_atom": 4.36, "band_gap_eV": 0.0, "states_at_fermi_level_per_eV_per_atom": 0.24, "unenhanced_sommerfeld_coefficient_mJ_per_K2_per_mol_of_atoms": 0.55, "density_g_per_cm3": 5.36, "volume_Å3_per_atom": 20.22, "magnetic_order": "none", "dimensions_of_bonding": 3, "is_polar": false, "nearest_neighbours_Å": {"Al–Ge": 2.6, "Ge–Ge": 2.82, "Y–Ge": 2.97}, "neighbours": {"Y": "8 Ge (4 at 2.97 and 4 at 3.07 Å) and 4 Al at 3.50 Å", "Al": "4 Ge at 2.60 Å, 4 Al at 2.82 Å and 4 Y at 3.50 Å", "Ge1": "4 Ge at 2.82 Å and 4 Y at 2.97 Å", "Ge2": "4 Al at 2.60 Å and 4 Y at 3.07 Å"}, "shortest_distances_of_other_pairs_Å": {"Y–Y": 3.99}, "lowest_mixture_of_other_formulas": [{"formula": "Y3Al2Ge4", "space_group": "C2/m", "share_of_atoms": 0.562, "formation_energy_eV_per_atom": -0.73, "structure_is_from": "Alexandria"}, {"formula": "YAl2Ge2", "space_group": "P-3m1", "share_of_atoms": 0.312, "formation_energy_eV_per_atom": -0.485, "structure_is_from": "the Materials Project"}, {"formula": "Ge", "share_of_atoms": 0.125}], "energy_above_that_mixture_meV_per_atom": 71}, "notes_on_the_results": {"notes": ["The relaxed crystal is itself among the listed phases, one from Alexandria.", "No moments survive from a start with parallel spins.", "Its electrons could fill whole bands, but these overlap the next by at least 1.60 eV."]}, "run_times": {"relaxation_and_ground_state": ["The learned potential PET-MAD, first guess at the structure, which DFT may not use (8 atoms): 11 s on 4 vCPUs (AMD EPYC).", "r²SCAN single point, 4 runs (8 atoms): from 8 s (64 k-points, spin-polarised) to 13 s (675 k-points) on 4 vCPUs (AMD EPYC), summing to 41 s.", "r²SCAN relaxation (8 atoms, 256 k-points, 6 steps): 21 s on 4 vCPUs (AMD EPYC).", "r²SCAN single point with band energies (8 atoms, 288 k-points, bands at 157 k-points): 8 s on 16 vCPUs (AMD EPYC).", "Together these used 7.0 vCPU-minutes."]}}